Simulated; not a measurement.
{"formula": "MgMnVF6", "space_group": "P4_2nm", "property": "refractive index and optical absorption", "method": {"name": "r²SCAN+U by independent particles, moved to HSE06's gap, without excitons, local fields, phonons or spin–orbit coupling", "program": "dft", "known_error": "We have no test on magnets, and in our tests on 54 other crystals with direct gaps over 1.2 eV, it missed the refractive index measured below the gap by 3% on average."}, "notes": ["In a magnet one shift for all transitions is crude, and those within an ion's own shell, which colour many such crystals, are missing.", "The onsets share the error of HSE06's gap. In our tests on 44 magnetic insulators of 3d metals, HSE06 missed the measured gap, mostly an edge of absorption, by 0.7 eV on average, and was usually too wide.", "The remaining notes are on the crystal's structure and ground state.", "In our tests on five chlorides and bromides, the gap in r²SCAN with a U was up to 1.5 eV too narrow. We have tested no fluoride, whose gap may be several eV too narrow.", "r²SCAN+U can choose the wrong magnetic order, or give one to a crystal that really has none."], "values": {"refractive_index_at_long_wavelengths": 1.48, "electronic_permittivity": 2.2, "refractive_index_at_589_nm": 1.49, "refractive_index_at_589_nm_by_polarisation": {"across c": 1.48, "along c": 1.51}, "birefringence_at_long_wavelengths": 0.023, "birefringence_at_589_nm": 0.024, "abbe_number": 67, "onset_of_direct_absorption_at_1_per_μm_eV": 4.6, "onset_above_band_gap_eV": 1.2, "onset_of_direct_absorption_at_10_per_μm_eV": 4.83, "direct_absorption_at_589_nm_per_μm": 0, "efficiency_of_an_ideal_solar_cell_0.5_μm_thick_by_direct_absorption_percent": 0.0}, "structure": {"cell": {"a": 4.783, "c": 9.566}, "sites": [["Mg", "2a", 0, 0, 0], ["Mn", "2a", 0, 0, 0.3334], ["V", "2a", 0, 0, 0.6658], ["F", "4c", 0.1897, 0.1897, 0.8395], ["F", "4c", 0.1932, 0.1932, 0.1576], ["F", "4c", 0.2057, 0.2057, 0.5018]], "relaxed_in": "r²SCAN+U (U = 1.7 eV on Mn and 1 eV on V)", "starting_structure": "a calculated one from the Alexandria database"}, "ground_state": {"method": "r²SCAN+U", "program": "dft", "energy_above_hull_meV_per_atom": 5, "magnetic_order": "ferrimagnetic"}, "notes_on_the_results": {"notes": ["Every transition is moved up by 0.98 eV, which makes the least direct gap 3.55 eV, as in HSE06. The band gap in HSE06 is 3.40 eV, and without a phonon or the flip of a spin nothing is absorbed between the two.", "The transition across r²SCAN+U's least direct gap, at Γ, is forbidden or nearly so: its Kane energy 2|p|²/m is under 0.01 eV. No transition at that point up to 3.0 eV higher has a mean Kane energy of 1 eV.", "Direct absorption that is under 1 per μm, but can still matter in a thick piece, begins at the least direct gap of 3.55 eV.", "The polarisations' onsets lie close together: their spread, from where one reaches 1 per μm to where all do, is 0.02 eV.", "Up to 11 eV, the mean ε₂, smoothed, has a peak of 0.40 at 4.8 eV."]}, "run_times": {"this_property": ["HSE06 single point with band energies (18 atoms, 75 k-points, bands at 5 k-points, spin-polarised): 91 s on 16 vCPUs (AMD EPYC).", "r²SCAN+U single point with independent-particle optics, 2 runs (18 atoms, 200 k-points, spin-polarised): 51 s (1 k-point for the optics, 48 empty bands) and 5.2 min (70 empty bands) on 16 vCPUs (AMD EPYC).", "Together these used 2.0 vCPU-hours."]}}